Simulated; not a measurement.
{"formula": "ZrRu4Al3", "space_group": "P4/mmm", "property": "phonon-limited electrical resistivity", "method": {"name": "Harmonic phonons and their coupling to the electrons by linear response in r²SCAN, without spin–orbit coupling, and then the Boltzmann equation, whose result our own script scales to the converged plasma energy", "program": "dft", "known_error": "In our tests it gave 0.35 to 1.6 times the measured resistivities of 37 compounds, and typically 0.85 times."}, "notes": ["The mesh of phonons stands for a supercell 12 Å wide. The electrons' smearing of 0.4 eV, with which the phonons were calculated, can hide a weak charge-density wave. For the sums over the Fermi surface, the phonons and their coupling were interpolated onto a much denser mesh.", "The resistivity that is given without an axis is the inverse of the conductivity's mean over directions, the mean free path is a mean too, and the plasma energy a root mean square.", "The mean free path isn't scaled to the converged plasma energy, and its convergence with the mesh for the Fermi surface wasn't checked. With an eighth of the points on the mesh for the Fermi surface, the resistivity comes out within 1%, and the wire's differs by under 1%. The full mesh's density of states is within 3% of the converged one. The phonons' own mesh wasn't refined. At q = (0.5, 0, 0), q = (0.5, 0, 0.5), q = (0.5, 0.5, 0) and q = (0.5, 0.5, 0.5) in the reciprocal axes of the cell that is given, where a distortion would double the primitive cell, the phonons are merely interpolated, so an instability there could be missed.", "In our tests on 20 superconductors, λ in r²SCAN was typically 1.5 times the value inferred from experiment."], "structure": {"cell": {"a": 4.322, "c": 6.128}, "sites": [["Zr", "1a", 0, 0, 0], ["Ru", "4i", 0, 0.5, 0.263], ["Al", "1b", 0, 0, 0.5], ["Al", "1c", 0.5, 0.5, 0], ["Al", "1d", 0.5, 0.5, 0.5]], "relaxed_in": "r²SCAN", "starting_structure": "a calculated one from the Alexandria database"}, "values": {"resistivity_300K_microohm_cm": 15, "resistivity_by_axis_300K_microohm_cm": {"a": 15, "c": 15}, "resistivity_rise_300K_percent_per_K": 0.37, "resistivity_77K_microohm_cm": 2.0, "resistivity_of_8nm_wire_along_best_of_three_axes_300K_microohm_cm": 20, "current_weighted_mean_free_path_300K_nm": 6.8, "drude_lifetime_300K_fs": 13, "electronic_thermal_conductivity_by_wiedemann_franz_300K_W_per_m_K": 49, "plasma_energy_eV": 5.1, "plasma_energy_by_axis_eV": {"a": 5.1, "c": 5.0}, "root_mean_square_fermi_speed_1e6_m_per_s": 0.43, "states_of_both_spins_at_fermi_level_per_eV_per_atom": 0.76, "electron_phonon_coupling_lambda": 0.34, "transport_electron_phonon_coupling": 0.35, "phonon_energy_below_which_half_of_the_transport_coupling_lies_meV": 19, "phonon_energy_below_which_half_of_the_resistivity_at_77K_lies_meV": 17}, "ground_state": {"method": "r²SCAN", "program": "dft", "energy_above_hull_meV_per_atom": 0, "magnetic_order": "none"}, "notes_on_the_results": {"notes": ["In μΩ cm, the resistivity is 1207 times the transport coupling, λ_tr, over the square of the plasma energy in eV, times 0.94 for how fully 300 K excites the phonons, and times 0.96 for the rest: the current favours the states that scatter least, and the bands change within kT of the Fermi level. The rise with temperature and the value at 77 K are by Ziman's formula, which at 77 K lay 10 to 80% above the full Boltzmann equation in our tests.", "The wire is a square one along c, the best of three directions at right angles, whose walls scatter every electron diffusely. Wires in other directions may differ: in our two tests on cubic metals, they gave up to 7% more in NiAl, and about twice as much in ReO₃."]}, "run_times": {"this_property": ["r²SCAN single point, 2 runs (8 atoms): 11 s (72 k-points) and 18 s (768 k-points) on 4 vCPUs (Intel Xeon).", "r²SCAN relaxation (8 atoms, 360 k-points, 4 steps): 14 s on 4 vCPUs (Intel Xeon).", "r²SCAN DFPT electron–phonon coupling with its ground state, Boltzmann resistivity and Eliashberg equations (8 atoms, 486 k-points, 18-point q-mesh, 9,216-point fine k- and q-mesh): 16 min on 60 vCPUs (Intel Xeon).", "Together these used 17 vCPU-hours."]}}